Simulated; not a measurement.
{"formula": "Mg2Pb", "space_group": "Fm-3m", "property": "the gap and the moments in a hybrid functional", "method": {"name": "a hybrid functional, starting from the crystal as relaxed in r²SCAN", "program": "dft", "settings": {"hybrid": "PBE0"}, "run_in": "PBE0", "as_run": ["The DFT code calculated the crystal as relaxed in r²SCAN, with no atom moved, in PBE0, which has 25% exact exchange at every range, with the rest of exchange and correlation from PBE."], "in_general": "Bands and any moments are made self-consistent in the hybrid from the ground state's magnetic order, with atoms held and without spin–orbit coupling. The less a crystal screens, the more exact exchange it needs. In our tests against 125 nonmagnetic solids' measured gaps, HSE06 was mostly nearer where PBE0 gave under 5 eV, which averaged 0.5 too wide. PBE0 was nearer above. Beyond 6.5 eV both fell short. The DFT code gives the levels and the moments, and our own scripts find the band edges among them.", "caveats": ["Spin–orbit coupling, which is left out, may narrow or close this gap. In our tests on 186 insulators with lead, pooled over methods from PBE and r²SCAN to hybrids and G₀W₀, it took 0.3 eV off the gap in the median, and up to 1.4."]}, "notes": ["The DFT code calculated the crystal as relaxed in r²SCAN, with no atom moved, in PBE0, which has 25% exact exchange at every range, with the rest of exchange and correlation from PBE."], "structure": {"cell": {"a": 6.828}, "sites": [["Mg", "8c", 0.25, 0.25, 0.25], ["Pb", "4a", 0, 0, 0]], "relaxed_in": "r²SCAN", "starting_structure": "a measured one from the Crystallography Open Database"}, "values": {"band_gap_by_PBE0_in_eV": 0.79}, "notes_on_the_results": {"notes": ["Band gap (PBE0): 0.79 eV, indirect, from Γ to X. The least direct gap is 1.16 eV, at Γ. Spin–orbit coupling, which is left out, may narrow or close this gap. In our tests on 186 insulators with lead, pooled over methods from PBE and r²SCAN to hybrids and G₀W₀, it took 0.3 eV off the gap in the median, and up to 1.4. r²SCAN's own gap is 0.26 eV, and its least direct gap is 0.67 eV."]}, "run_times": {"this_calculation": ["PBE0 single point (3 atoms, 6×6×6 k-mesh): 26 s on 16 vCPUs (Intel Xeon).", "PBE0 single point with band energies, 2 runs (3 atoms, 6×6×6 k-mesh, bands at 2 k-points): 25 to 51 s each on 16 vCPUs (Intel Xeon).", "Together these used 27 vCPU-minutes."]}}